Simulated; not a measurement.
{"formula": "RbCoF3", "space_group": "Pm-3m", "property": "relaxed structure and ground state", "method": {"name": "vdW-DF3-opt2", "program": "VASP 6.6.1", "in_general": "The crystal is relaxed with density functional theory in VASP, a plane-wave PAW code, using vdW-DF3-opt2, a nonlocal van der Waals functional, with spin. DFT starts from a learned potential's guess (PET-MAD or PET-OMat) where that lies near the starting structure, and from the starting structure too where the guess goes far. A few collinear magnetic orders are tried wherever a moment survives, and the relaxation keeps the starting symmetry unless such an order lowers it. All this is at 0 K, for perfectly ordered crystals, without zero-point energy, spin–orbit coupling or a Hubbard U. VASP gives the energies, forces and stresses, and our own optimiser moves the atoms and the cell, with the stress corrected for the finite cutoff.", "caveats": ["This functional's exchange is a GGA's, which makes a magnetic insulator's gap far too narrow, or closes it. In our test rev-vdW-DF2 gave NiCl₂ 1.0 eV, where HSE06 gave 4.2."]}, "notes": ["This functional's exchange is a GGA's, which makes a magnetic insulator's gap far too narrow, or closes it. In our test rev-vdW-DF2 gave NiCl₂ 1.0 eV, where HSE06 gave 4.2."], "values": {"volume_Å3_per_atom": 13.89, "density_g_per_cm3": 4.81, "formation_energy_eV_per_atom": -2.314, "band_gap_eV": 0.51, "least_direct_gap_eV": 0.53, "magnetic_order": "antiferromagnetic", "net_spin_moment_μB_per_formula_unit": 0.0, "largest_atomic_spin_moment_μB": 2.48}, "structure": {"cell": {"a": 4.111}, "sites": [["Rb", "1a", 0, 0, 0], ["Co", "1b", 0.5, 0.5, 0.5], ["F", "3c", 0, 0.5, 0.5]], "relaxed_in": "vdW-DF3-opt2", "starting_structure": "a calculated one from the Materials Cloud three-dimensional crystals database, as copied in the data set Massive Atomic Diversity", "before_relaxation": {"space_group": "Pm-3m", "cell": {"a": 4.081}, "sites": [["Rb", "1a", 0, 0, 0], ["Co", "1b", 0.5, 0.5, 0.5], ["F", "3c", 0, 0.5, 0.5]]}}, "notes_on_the_results": {"notes": ["Relaxed RbCoF₃: space group Pm-3m, 5 atoms in the primitive cell, 13.89 Å³ per atom, 4.81 g/cm³", "Neighbours: Rb has 12 F at 2.91 Å [RbF₁₂ cuboctahedron]. Co has 6 F at 2.06 Å [CoF₆ octahedron]. F has 2 Co at 2.06 Å (180° apart) and 4 Rb at 2.91 Å. The shortest Rb–Co distance is 3.56 Å.", "Formation energy: −2.314 eV per atom, from bcc Rb (space group Im-3m), ferromagnetic hcp Co (space group P6_3/mmc) and F₂ molecules.", "Magnetism: antiferromagnetic, with no net moment. Spins are opposed in all of the Co–Co pairs at 4.11 Å and in none at 5.81 Å. The spins form alternating (111) layers, 2.4 Å apart. The pairs that F bridges at over 140° are Co–F–Co at 4.11 Å (180°), all opposed. The moments within atomic spheres, whose radii are about 0.4 of each atom's shortest bond and so grow with it, are Co ±2.48 μB.", "This is the lowest state found from 19 collinear starts. On one structure close to the final one, rougher runs with fewer k-points give the states these energies in meV per Co, by the share of Co–Co pairs that are opposed: 2/3 at 4.11 Å, −28; 1/3 at 4.11 Å, −28; parallel, 0; this order (all at 4.11 Å), +14.4. With each relaxed and with the full k-points, this state lies 129 meV per Co below parallel spins. The order that is lowest in the list ends 77 meV per Co above this one.", "The starting symmetry leaves electrons in a partly filled degenerate level, so strains that split it were tried too, and led to this state. Parallel spins weren't found with it split alike, so the difference between the two isn't a coupling of spins alone, and isn't counted as one.", "Parallel spins lie far closer to this order in the list, so they have a lower state than the one that was relaxed. The final difference is then too large for a coupling of the spins, and isn't counted as one.", "Band gap (vdW-DF3-opt2): 0.51 eV, indirect. The least direct gap is 0.53 eV. That is in the zone of the magnetic cell, which is twice as large as the crystal's primitive cell and folds its bands."]}, "run_times": {"this_calculation": ["VASP, vdW-DF3-opt2 single point, 23 runs: from 24 s (5 atoms, 54 k-points, spin-polarised, light settings) to 2.4 min (10 atoms, 320 k-points, spin-polarised) on 16 vCPUs, summing to 23 min.", "VASP, vdW-DF3-opt2 single point (20 atoms, 64 k-points, spin-polarised, light settings): 4.8 min on 32 vCPUs (Intel Xeon).", "The learned potential PET-OMat, finite-difference Hessian to precondition DFT's relaxation, 9 runs: from 8 s to 14 s (both of those: 10 atoms) on 4 vCPUs (Intel Xeon), summing to 91 s.", "VASP, vdW-DF3-opt2 relaxation, 9 runs (spin-polarised): from 4.0 min (5 atoms, 256 k-points, 6 steps) to 72 min (10 atoms, 144 k-points, 7 steps) on 16 vCPUs, summing to 3.4 h.", "VASP, vdW-DF3-opt2 single point with band energies, 2 runs (10 atoms, 5×5×5 k-mesh, spin-polarised): 6.2 min (bands at 103 k-points) and 8.3 min (bands at 132 k-points) on 16 vCPUs.", "Together these used 66 vCPU-hours."]}}